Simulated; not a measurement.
{"formula": "Mg2Au2Bi", "space_group": "P4/mbm", "property": "electric field gradients and quadrupole couplings", "method": {"name": "r²SCAN", "program": "dft", "known_error": "In our tests on 74 crystals, 83 quadrupole couplings of various elements lay typically 10% from the measured ones, and within 25% four times in five, though small ones can be far off."}, "notes": ["Spin–orbit coupling is left out, which can move the gradients at and beside Au and Bi. In our tests it moved some heavy elements' by next to nothing, and Bi's in Bi₂Se₃ by over half."], "caution": "Some of these results are doubtful; see the notes after them.", "values": {"sites": null}, "structure": {"cell": {"a": 7.868, "c": 3.332}, "sites": [["Mg", "4g", 0.1604, 0.6604, 0], ["Au", "4h", 0.3696, 0.8696, 0.5], ["Bi", "2b", 0, 0, 0.5]], "relaxed_in": "r²SCAN", "starting_structure": "a calculated one from the Alexandria database"}, "ground_state": {"method": "r²SCAN", "program": "dft", "energy_above_hull_meV_per_atom": 88, "magnetic_order": "none"}, "notes_on_the_results": {"notes": ["The gradients are for atoms at rest. Vzz is the tensor's principal value of largest size, in 10²¹ V/m², and η its asymmetry. C_Q is the size of eQVzz/h, for ²⁰⁹Bi, which has spin 9/2 and Q = −422 mb (arXiv:2503.19488). None is given as a value, since a gradient at Bi didn't settle.", "The gradient at Bi didn't settle, since its Vzz of about −4.37 changes by 2.25 on a coarser mesh of k-points.", "Vzz at other sites: Mg +1.54, Au −13.7.", "At another element's site that isn't called unsure, a coarser mesh of k-points may change the gradient by up to a quarter, or by 0.04 × 10²¹ V/m² where it is small."]}, "run_times": {"this_property": ["r²SCAN single point with electric field gradients (10 atoms, 1,920 k-points, 800 eV cutoff): 42 s on 16 vCPUs (AMD EPYC).", "r²SCAN single point with electric field gradients (10 atoms, 832 k-points, 800 eV cutoff): 85 s on 4 vCPUs (AMD EPYC).", "Together these used 17 vCPU-minutes."]}}